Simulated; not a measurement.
{"formula": "TlMnGeSe3", "space_group": "P2_1/m", "property": "band gap", "method": {"name": "HSE06, without phonons or spin–orbit coupling", "program": "dft", "known_error": "In our tests HSE06 left no gap in two magnets that are measured to have one of about 1 eV or more."}, "notes": ["The calculation keeps the crystal's symmetry, so it could miss a gap that needs orbitals or charges to order, or atoms to pair.", "The remaining notes are on the crystal's structure and ground state.", "Without a U, r²SCAN+rVV10 can turn an insulating sulfide or selenide with moments into a metal, as r²SCAN did GaV₄S₈ in our tests, though most such metals had no gap in HSE06 either.", "r²SCAN+rVV10 can give a metal moments that are too large, or that the real one lacks, and can choose the wrong order."], "caution": "The crystal's structure or ground state is in some doubt; see the notes after the results.", "values": {"band_gap_eV": 0.0}, "structure": {"cell": {"a": 8.172, "b": 3.6, "c": 11.272, "beta": 112.69}, "sites": [["Tl", "2e", 0.2263, 0.25, 0.2662], ["Mn", "2e", 0.6065, 0.25, 0.1322], ["Ge", "2e", 0.1391, 0.25, 0.5547], ["Se", "2e", 0.1563, 0.25, 0.7754], ["Se", "2e", 0.6237, 0.25, 0.9071], ["Se", "2e", 0.6522, 0.25, 0.447]], "relaxed_in": "r²SCAN+rVV10", "starting_structure": "a calculated one from the Alexandria database"}, "ground_state": {"method": "r²SCAN+rVV10", "program": "dft", "energy_above_hull_meV_per_atom": 56, "band_gap_eV": 0.0, "band_gap_with_spin_orbit_eV": 0.0, "magnetic_order": "antiferromagnetic"}, "notes_on_the_results": {"notes": ["The remaining notes are on the crystal's structure and ground state.", "The crystal's relaxation moved far from the starting structure."]}, "run_times": {"this_property": ["HSE06 single point with band energies, 2 runs (24 atoms, 24 k-points, bands at 7 k-points, spin-polarised): 3.8 to 5.5 min each on 32 vCPUs (Intel Xeon).", "PBEsol+U single point, 2 runs (24 atoms, 8 k-points, spin-polarised): 22 to 30 s each on 4 vCPUs (Intel Xeon).", "PBEsol+U search for the lowest filling of the orbitals (24 atoms, 8 k-points, spin-polarised, light settings): 38 s on 4 vCPUs (Intel Xeon).", "Together these used 5.1 vCPU-hours."]}}